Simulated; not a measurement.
{"formula": "CuGa3As2Se2", "space_group": "P-4m2", "property": "self-trapping of a carrier as a small polaron", "of": {"carrier": "hole"}, "method": {"name": "r²SCAN supercell at one k-point, searched from several distortions in PBEsol, with the carrier's self-interaction avoided by taking its energy from an orbital of the distorted, neutral cell and its forces from a run with a twentieth of it", "program": "VASP 6.6.1, with our DFT code for the permittivities", "known_error": "In 34 cases in oxides and halides, of which only three were free holes, it agreed with measurement on whether a carrier traps itself."}, "notes": ["A starting distortion around a single atom was calculated for Cu, Se and As, and for no other element.", "Only a few of the crystal's bonds and sites were distorted, so a trap elsewhere isn't ruled out.", "The remaining notes are on the crystal's structure and ground state.", "r²SCAN puts Cu's and Ag's filled d levels too high, so such a compound's gap is typically 0.6 to 1.1 eV too narrow, and can close."], "structure": {"cell": {"a": 3.976, "c": 11.282}, "sites": [["Cu", "1a", 0, 0, 0], ["Ga", "1d", 0, 0, 0.5], ["Ga", "2f", 0.5, 0.5, 0.2484], ["As", "2g", 0, 0.5, 0.3737], ["Se", "2g", 0, 0.5, 0.8801]], "relaxed_in": "r²SCAN", "starting_structure": "a calculated one, made by putting other elements into a structure from the Materials Project or the Crystallography Open Database and relaxing it with the learned potential PET-OMat"}, "values": {"trapping_energy_eV": 0.0}, "ground_state": {"method": "r²SCAN", "program": "our DFT code", "energy_above_hull_meV_per_atom": 9, "magnetic_order": "none"}, "notes_on_the_results": {"notes": ["The supercell has 64 atoms, and its images lie 11.2 Å apart. In that cell, at one mean-value k-point, away from Γ, VASP relaxed six starting distortions with PBEsol, in which none bound the hole, and then the likeliest of them with r²SCAN. In r²SCAN, at that k-point, the undistorted cell's highest filled orbital is 57% on Cu, 28% on Se, 9% on As and 6% on Ga, counting only what lies within spheres about the atoms.", "No self-trapped hole was found. From the likeliest starting structure it spread too far to count as localised in both functionals, even when the forces that it exerts on the atoms were artificially increased. So the trapping energy is given as 0. A large polaron, wider than the cell, isn't ruled out."]}, "run_times": {"this_property": ["Our DFT code, r²SCAN single point (8 atoms, 50 k-points): 9 s on 4 vCPUs (AMD EPYC).", "Our DFT code, r²SCAN DFPT permittivity and Born charges with their ground state (8 atoms, 50 k-points): 4.5 min on 4 vCPUs (AMD EPYC).", "Our DFT code, r²SCAN DFPT Γ-point phonons with their ground state (8 atoms, 50 k-points): 24 min on 4 vCPUs (AMD EPYC)."]}}